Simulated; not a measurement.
{"formula": "Ag2AuIn", "space_group": "I-4m2", "property": "orbital make-up of the electronic states", "method": {"name": "r²SCAN, with Löwdin's projections of the states", "program": "our DFT code", "known_error": "In our tests on 61 crystals, our DFT code and VASP agreed within 0.05 eV on a centre and 1 point on a share nine times in ten, but another choice of orbitals often changes a share by 10 to 60% of itself, and typically moves a centre by 0.1 eV, or by 0.3 for an early metal's d and 0.7 for a metal's p."}, "notes": ["Our DFT code projects the states on free atoms' orbitals, made orthogonal by Löwdin's method, and our own script averages over energy, so counts and shares are approximate.", "A shell's centre is the mean energy of the middle 80% of its filled states, over all its element's atoms, and its marks are the means around their 10% and 90% points. Its count includes its share of the bonds, so a formally empty shell has one too.", "Energies are from the Fermi level, and states are counted down to −12 eV, or −17 for In 5s and In 5p. A shell may have gaps between its marks, so its centre is a mean and needn't be a level. Weight in a distant band can pull a mark far out, and the centre too.", "Densities of states are of both spins, and are converged to about 5%, except beside narrow peaks and in dips. Those at the Fermi level are averaged over about 0.1 eV, so beside a steep edge they take in its tail.", "The rest of the states lies in shells that aren't named, such as most elements' outer s, or in no orbital, as between the atoms. Most metals' empty p shells aren't projected on, so their neighbours' counts and shares take in part of that weight.", "These states are calculated without spin–orbit coupling, which would split Au 5d and In 5p."], "values": {"filled_shells": {"Ag 4d": {"electrons_per_atom": 9.8, "centre_eV": -5.06, "lower_mark_eV": -6.2, "upper_mark_eV": -3.7}, "Au 5d": {"electrons_per_atom": 9.7, "centre_eV": -4.78, "lower_mark_eV": -6.2, "upper_mark_eV": -3.4}, "In 5s": {"electrons_per_atom": 1.4, "centre_eV": -6.07, "lower_mark_eV": -8.6, "upper_mark_eV": -1.1}, "In 5p": {"electrons_per_atom": 2.6, "centre_eV": -3.57, "lower_mark_eV": -6.8, "upper_mark_eV": -0.5}}, "states_at_the_fermi_level_per_eV_per_atom": 0.27, "mean_states_per_eV_per_atom_in_ranges_from_the_fermi_level": {"−1.5 to 0 eV": 0.29, "−0.3 to 0 eV": 0.28, "0 to 0.3 eV": 0.28, "0 to 1.5 eV": 0.25}, "shares_at_the_fermi_level_percent": {"In 5p": 42, "In 5s": 12, "Ag 4d": 9, "Au 5d": 7, "the rest": 31}, "states_at_the_fermi_level_per_eV_per_atom_of_its_element": {"Ag 4d": 0.047, "Au 5d": 0.075, "In 5s": 0.13, "In 5p": 0.46}}, "structure": {"cell": {"a": 4.292, "c": 7.965}, "sites": [["Ag", "2a", 0, 0, 0], ["Ag", "2c", 0, 0.5, 0.25], ["Au", "2b", 0, 0, 0.5], ["In", "2d", 0, 0.5, 0.75]], "relaxed_in": "r²SCAN", "starting_structure": "a calculated one from the Alexandria database"}, "ground_state": {"method": "r²SCAN", "program": "our DFT code", "energy_above_hull_meV_per_atom": 28, "magnetic_order": "none"}, "notes_on_the_results": {"notes": ["Within 1.5 eV of the Fermi level the density of states, per eV and atom and averaged over about 0.1 eV, is highest (0.40) at the upper end of that range. Within 1.5 eV of the Fermi level it is lowest (0.19) at +1.00 eV."]}, "run_times": {"this_property": ["Our DFT code, r²SCAN single point with density of states (4 atoms, 9×9×9 k-mesh, 17×17×17 k-mesh for the density of states): 73 s on 4 vCPUs (Intel Xeon)."]}}